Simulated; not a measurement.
{"formula": "Sr2MgRh2", "space_group": "Immm", "property": "optical response and colour of a metal", "method": {"name": "r²SCAN", "program": "dft", "known_error": "In our tests on 21 metals, its reflectance near 633 nm missed the measured one by 4 percentage points in the median, but by 19 to 28 in copper, TiN and AuAl₂, and in an earlier test by 38 in VN."}, "notes": ["The spectrum is that of independent particles, without local fields or spin–orbit coupling. The free electrons' damping isn't calculated, but taken as 0.1 eV. The transitions between bands are smeared by 0.1 eV, and their lifetimes, which would smooth peaks and dips, are left out.", "A reflectance is a flat surface's at normal incidence, and the colour is that of its mirror reflection in daylight. They and ε are means over polarisations. The film is free-standing and has that mean ε, and the sunlight is AM1.5G. The sphere is far smaller than the wavelength, and a value for a range is a mean over photon energy. The dip is the lowest clear local minimum from 390 to 750 nm, and its place is only rough.", "The lowest plasmon is taken as the first energy at which ε₁ rises through zero with an ε₂ under 2, or under 5 if that zero is sharp. The strongest peak of energy loss can lie far higher."], "structure": {"cell": {"a": 4.255, "b": 6.01, "c": 9.338}, "sites": [["Sr", "4i", 0, 0, 0.3005], ["Mg", "2b", 0, 0.5, 0.5], ["Rh", "4g", 0, 0.2711, 0]], "relaxed_in": "r²SCAN", "starting_structure": "a calculated one from the Alexandria database"}, "values": {"unscreened_plasma_energy_of_free_electrons_eV": 3.86, "least_unscreened_plasma_energy_over_polarisations_eV": 3.14, "polarisation_of_plasmon_and_onset": "along b", "lowest_plasmon_eV": 6.15, "interband_onset_eV": null, "reflectance_percent": {"450 nm": 44, "550 nm": 46, "633 nm": 49, "650 nm": 49}, "permittivity_at_633_nm": {"ε1": -1.1, "ε2": 15}, "dip_in_reflectance": {"wavelength_nm": 510, "reflectance_percent": 44}, "interband_ε2": {"0.5 eV": 30, "0.75 eV": 15, "1 eV": 12, "1.25 eV": 15, "1.5 eV": 16, "2 eV": 14, "3 eV": 11, "5 eV": 3.5}, "plasmonic_quality_−ε1/ε2_at_633_nm": 0.08, "colour_CIELAB": {"L*": 74, "a*": 2, "b*": 2, "C*": 3}, "sunlight_absorbed_by_an_opaque_piece_percent": 48, "daylight_through_a_10_nm_film_percent": 35, "width_of_hyperbolic_range_eV": 0.0, "absorption_of_a_small_sphere_in_water_um2_per_um3": {"400 to 700 nm": 19, "700 to 1350 nm": 7.6}, "mean_interband_ε2_from_800_to_2500_nm": 16}, "ground_state": {"method": "r²SCAN", "program": "dft", "energy_above_hull_meV_per_atom": 9, "magnetic_order": "none"}, "notes_on_the_results": {"notes": ["The free electrons' plasma energy is 3.86 eV (3.8 along a, 4.5 along b and 3.1 along c). The plasmon is given for light polarised along b, where the crystal conducts best. That polarisation's ε₁ first rises through zero at 1.77 eV, but with an ε₂ of 9.7 that is too damped to count as a plasmon. The lowest zero that is sharp, or has little loss, is the plasmon at 6.15 eV. By axis, the lowest plasmons are: 6.69 eV (a zero at 0.85 eV is too damped) along a, 6.15 eV (a zero at 1.77 eV is too damped) along b and none under 8 eV (a zero at 0.80 eV is too damped) along c.", "Up to 8 eV, the mean ε₂ of the transitions between bands has a local peak of 17 at 1.7 eV. For light polarised along b, the ε₂ of the transitions between bands is already over 1 at 0.3 eV, the lowest energy that is looked at, so no onset is given. A clear window, in which it stays under 1 just above the plasmon, is looked for only where the plasmon lies under 5 eV.", "At 633 nm, by axis, ε is −7.6 + 20i along a, 1.9 + 10i along b and 2.3 + 14i along c. Depending on the polarisation, it reflects 62% along a, 40% along b and 45% along c, a contrast of 22 points.", "The absorption of a small sphere of it in water has no strong, clear peak between 0.5 and 5 eV, but rises to 129 μm² per μm³ by 5 eV. The sphere's plasmon needs ε₁ near −3.5 and a small ε₂.", "From 0.81 eV to 3.49 eV, ε₁ is negative for one polarisation and positive for another, and that is the widest of several such stretches. But to count as hyperbolic it has to be larger in size than ε₂ in both, and no such range is 0.05 eV wide. Within that stretch it comes nearest at 1.12 eV, where ε is 9.3 + 24i along a, −16 + 11i along b and 9.6 + 10i along c."]}, "run_times": {"this_property": ["r²SCAN single point with independent-particle optics (5 atoms, 576 k-points, 288-point k-mesh for the optics, 87 bands, k·p interpolation between the k-points): 71 s on 4 vCPUs (AMD EPYC)."]}}